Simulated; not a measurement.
{"formula": "Cu2WTe4", "space_group": "I-42m", "property": "effective masses", "method": {"name": "r²SCAN+rVV10 without spin–orbit coupling or phonons, as the bare bands' conductivity masses, averaged over each edge's carriers at 300 K", "program": "The DFT code and BoltzTraP2 26.3.1", "known_error": "In our tests against HSE06 with spin–orbit coupling, r²SCAN's mean masses were 8% off for the electrons of 12 semiconductors and 13% off for the holes of nine, which were mostly too light."}, "notes": ["A carrier's mass is the harmonic mean over directions.", "The distance to the next band is the least at one k-point, among the states within 0.1 eV of the edge.", "Spin–orbit coupling on its heavy atoms can change the masses markedly.", "Coordinates of k are in the reciprocal axes of the conventional cell.", "The remaining notes are on the crystal's structure and ground state.", "r²SCAN+rVV10 puts Cu's and Ag's filled d levels too high, so such a compound's gap is typically 0.6 to 1.1 eV too narrow, and can close.", "With spin–orbit coupling a gap in r²SCAN+rVV10 is usually too narrow, so it needn't be nearer the real one than the gap without."], "structure": {"cell": {"a": 5.728, "c": 11.866}, "sites": [["Cu", "4c", 0, 0.5, 0], ["W", "2a", 0, 0, 0], ["Te", "8i", 0.2509, 0.2509, 0.1326]], "relaxed_in": "r²SCAN+rVV10", "starting_structure": "a calculated one from the Alexandria database"}, "values": {"electron_mass_mₑ": 1.1, "electron_masses_by_direction_mₑ": {"in the ab plane": 1.2, "along c": 0.99}, "electron_density_of_states_mass_mₑ": 1.5, "effective_density_of_conduction_states_at_300_K_per_cm3": 4.5e+19, "conduction_bottom_at": "zone-boundary point k = (0, 0, 1)", "distance_to_the_next_conduction_band_eV": 0.03, "hole_mass_mₑ": 0.66, "hole_masses_by_direction_mₑ": {"in the ab plane": 0.47, "along c": 3.9}, "hole_density_of_states_mass_mₑ": 2.3, "effective_density_of_valence_states_at_300_K_per_cm3": 9e+19, "valence_top_at": "zone-boundary point k = (0.5, 0.5, 0)", "distance_to_the_next_valence_band_eV": 0.0}, "ground_state": {"method": "r²SCAN+rVV10", "program": "dft", "energy_above_hull_meV_per_atom": 34, "magnetic_order": "none"}, "notes_on_the_results": {"notes": ["The remaining notes are on the crystal's structure and ground state.", "An estimate puts this formula's other structure higher. It rests on a stored DFT result in the DFT code's r²SCAN+rVV10."]}, "run_times": {"this_property": ["r²SCAN+rVV10 single point with band energies, 2 runs (7 atoms, 147 k-points): 11 s (bands at 1 k-point) and 16 s (bands at 30 k-points) on 4 vCPUs (AMD EPYC).", "r²SCAN+rVV10 single point with band energies, 5 runs (7 atoms, 147 k-points): from 12 s (bands at 224 k-points) to 23 s (bands at 251 k-points) on 16 vCPUs (AMD EPYC), summing to 79 s.", "BoltzTraP2, band interpolation and Boltzmann transport (7 atoms, 5 bands, 655 irreducible k-points): 18 s on 4 vCPUs (AMD EPYC).", "Together these used 24 vCPU-minutes."]}}